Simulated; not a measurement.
{"formula": "Sr2WN3", "space_group": "P-1", "property": "large polarons", "method": {"name": "r²SCAN, by Fröhlich's model and Feynman's solution of it, from the band masses, the Born charges and the vibrations at Γ", "program": "dft", "known_error": "In our tests on six simple semiconductors and halides, the electrons' coupling lay within 20% of the value that follows from measurements in five (listed by Devreese, arXiv:cond-mat/0004497) and was half of it in CuCl (whose measured phonon we took from memory), and holes, edges of d or f bands and compounds of Pb, Bi or Po weren't tested."}, "notes": ["Spin–orbit coupling is left out. Where an edge is made of the levels of W, other than s levels, it can change that carrier's mass severalfold, and the other values change with the mass.", "Masses are in electron masses, at the polar phonons' energy from each band edge, and α is the Fröhlich coupling. The model leaves out short-range forces, which can trap a carrier whatever its α.", "Here k is in the reciprocal vectors of the cell that is given.", "The remaining notes are on the crystal's structure and ground state.", "The gap in r²SCAN is typically 20 to 30% too narrow, by our tests."], "caution": "Some of these results are doubtful; see the notes after them.", "values": {"electron_frohlich_coupling": 1.82, "electron_polaron_binding_meV": 69, "electron_polaron_mass_m_e": 1.1, "hole_frohlich_coupling": 4.21, "hole_polaron_binding_meV": 168, "hole_polaron_mass_m_e": 13, "mean_longitudinal_polar_phonon_meV": 37}, "structure": {"cell": {"a": 5.939, "b": 6.154, "c": 6.884, "alpha": 72.69, "beta": 68.51, "gamma": 63.92}, "sites": [["Sr", "2i", 0.0822, 0.1923, 0.1815], ["Sr", "2i", 0.3457, 0.5648, 0.2892], ["W", "2i", 0.3482, 0.0629, 0.6935], ["N", "2i", 0.0988, 0.3662, 0.7548], ["N", "2i", 0.3129, 0.9036, 0.4917], ["N", "2i", 0.4106, 0.829, 0.9239]], "relaxed_in": "r²SCAN", "starting_structure": "a guess, made by putting other elements into another crystal's structure, and relaxing or resizing it with learned potentials"}, "ground_state": {"method": "r²SCAN", "program": "dft", "energy_above_hull_meV_per_atom": 31, "magnetic_order": "none"}, "notes_on_the_results": {"notes": ["ε∞ is 5.79 and ε₀ is 14.2, and 1/ε∞ − 1/ε₀, as a mean over directions, is 0.103. The longitudinal polar modes that screen most lie between 23 and 109 meV. One mean stands for them only roughly.", "Electrons, at a point near k = (0.04, −0.29, 0.19): the conductivity mass is 0.77, and α uses ⟨√m⟩² = 0.77. Summed over the polar modes, α is 1.82, and with a mean phonon of 37 meV the length √(ħ/2mω) is 11.6 Å. The polaron is bound by 69.0 meV, and its mass is 1.1.", "Holes, at a point near k = (0, 0.24, −0.39): the conductivity mass is 3.9, and α uses ⟨√m⟩² = 4.2. Summed over the polar modes, α is 4.21, and with a mean phonon of 38 meV the length √(ħ/2mω) is 4.9 Å. The polaron is bound by 168 meV, and its mass is 13. With the band's anisotropy, the coupling adds to the polaron's mass, to first order, as α = 5.19 would in a round band. By direction and band, the masses run from about 1.8 to 11 or more, so one mass stands for them only roughly. So heavy a carrier, with so short a length, may really be a small polaron, which this model doesn't describe. The band is no ellipsoid, and by a rough estimate its warping could change the polaron's mass by a tenth to a fifth.", "Each band within 0.12 eV of an edge is calculated out to 0.4 Å⁻¹ from it, and interpolated smoothly between the calculated directions. The conductivity mass is from the carriers' mean squared speed in those bands, by Boltzmann's weights. Their kT is set to two fifths of the phonons' energy, so that a parabolic band's current would be carried at that energy.", "For the coupling and the range of masses, a band is taken as a parabola in each direction, which understates α and the polaron's mass where it flattens further out. Where it doesn't reach the phonons' energy, the parabola is fitted where it comes nearest to that, and is rough. In the coupling, a split-off band counts by its Boltzmann factor at 300 K, or is left out if it's over 0.04 eV away and flat in some direction. A polaron's mass is the conductivity mass times the factor that Feynman's whole solution gives for the ellipsoid that best fits its band.", "With so narrow a calculated gap, ε∞ and a light band's mass can be far off, and the polarons' values with them."]}, "run_times": {"this_property": ["r²SCAN DFPT Γ-point phonons, permittivity and Born charges with their ground state (12 atoms, 120 k-points, further k-points of its own for the field's response): 3.0 min on 16 vCPUs (Intel Xeon).", "r²SCAN single point with band energies, 2 runs (12 atoms, 48 k-points, bands at 393 k-points): 17 to 19 s each on 16 vCPUs (Intel Xeon).", "r²SCAN single point with band energies, 2 runs (12 atoms, 48 k-points, bands at 1 k-point): 16 to 17 s each on 4 vCPUs (Intel Xeon).", "Together these used 59 vCPU-minutes."]}}